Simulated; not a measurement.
{"formula": "Ta2NbO7F", "space_group": "Cmmm", "property": "infrared spectrum", "method": {"name": "r²SCAN, from the harmonic vibrations at Γ and the Born charges", "program": "dft", "known_error": "In our tests of r²SCAN on 200 measured infrared and Raman lines of 41 crystals, half of the frequencies were within 1.6% and nine in ten within 7%, soft ones worst, but no intensity was compared with a measurement."}, "notes": ["By symmetry, the optical modes are 4Ag + 4B1g + B2g + 3B3g, seen in Raman spectra alone; 5B1u + 6B2u + 6B3u, seen in infrared spectra alone; and Au, seen in neither.", "Only a few kinds of bond are examined in naming a mode's motion, so it may also stretch others.", "The lines are at their harmonic, transverse frequencies, and a negative one is imaginary. Stability away from Γ wasn't calculated. Intensities are areas, averaged over directions and for a mole of the formula as it's written. A relative one has the largest as 100, and is null where symmetry forbids the line. Brackets give the direction of the field that is absorbed. Only the main shares of the kinetic energy are given.", "The values leave out spin–orbit coupling.", "The remaining notes are on the crystal's structure and ground state.", "The gap in r²SCAN is typically 20 to 30% too narrow, by our tests."], "caution": "Some of these results are doubtful; see the notes after them.", "values": {"infrared_active_lines": 17, "strongest_line_cm-1": null, "as_calculated_for_the_unstable_structure": {"strongest_line_cm-1": null, "its_intensity_km_per_mol": null, "total_intensity_km_per_mol": 24632, "highest_polar_longitudinal_frequency_cm-1": 962, "lines": [{"frequency_cm-1": -194, "symmetry": "B1u (∥ c)", "relative_intensity": 100, "raman_active": false, "kinetic_energy": "Nb 67%, O 32%", "motion": "stretches Nb–O"}, {"frequency_cm-1": -77, "symmetry": "B3u (∥ a)", "relative_intensity": 2, "raman_active": false, "kinetic_energy": "O 90%"}, {"frequency_cm-1": 41, "symmetry": "B3g", "relative_intensity": null, "raman_active": true, "kinetic_energy": "Ta 100%"}, {"frequency_cm-1": 89, "symmetry": "B1u (∥ c)", "relative_intensity": 68, "raman_active": false, "kinetic_energy": "O 40%, Ta 37%, Nb 15%"}, {"frequency_cm-1": 143, "symmetry": "B2u (∥ b)", "relative_intensity": 42, "raman_active": false, "kinetic_energy": "O 65%, Nb 17%"}, {"frequency_cm-1": 165, "symmetry": "B3u (∥ a)", "relative_intensity": 32, "raman_active": false, "kinetic_energy": "O 72%"}, {"frequency_cm-1": 184, "symmetry": "Ag", "relative_intensity": null, "raman_active": true, "kinetic_energy": "Ta 77%, O 23%"}, {"frequency_cm-1": 203, "symmetry": "B1u (∥ c)", "relative_intensity": 0, "raman_active": false, "kinetic_energy": "F 84%"}, {"frequency_cm-1": 204, "symmetry": "B3u (∥ a)", "relative_intensity": 0, "raman_active": false, "kinetic_energy": "Nb 68%, Ta 21%"}, {"frequency_cm-1": 212, "symmetry": "B1g", "relative_intensity": null, "raman_active": true, "kinetic_energy": "Ta 60%, O 40%"}, {"frequency_cm-1": 215, "symmetry": "B2u (∥ b)", "relative_intensity": 0, "raman_active": false, "kinetic_energy": "O 86%"}, {"frequency_cm-1": 258, "symmetry": "Ag", "relative_intensity": null, "raman_active": true, "kinetic_energy": "O 77%, Ta 23%"}, {"frequency_cm-1": 262, "symmetry": "B3u (∥ a)", "relative_intensity": 0, "raman_active": false, "kinetic_energy": "F 57%, O 38%"}, {"frequency_cm-1": 265, "symmetry": "B1g", "relative_intensity": null, "raman_active": true, "kinetic_energy": "O 60%, Ta 40%"}, {"frequency_cm-1": 276, "symmetry": "B2g", "relative_intensity": null, "raman_active": true, "kinetic_energy": "O 100%"}, {"frequency_cm-1": 304, "symmetry": "B3g", "relative_intensity": null, "raman_active": true, "kinetic_energy": "O 100%"}, {"frequency_cm-1": 309, "symmetry": "Au", "relative_intensity": null, "raman_active": false, "kinetic_energy": "O 100%"}, {"frequency_cm-1": 318, "symmetry": "B2u (∥ b)", "relative_intensity": 2, "raman_active": false, "kinetic_energy": "Nb 60%, Ta 22%, O 15%"}, {"frequency_cm-1": 368, "symmetry": "B2u (∥ b)", "relative_intensity": 18, "raman_active": false, "kinetic_energy": "O 51%, F 47%"}, {"frequency_cm-1": 428, "symmetry": "B1u (∥ c)", "relative_intensity": 0, "raman_active": false, "kinetic_energy": "O 97%", "motion": "stretches Nb–O"}, {"frequency_cm-1": 430, "symmetry": "B3u (∥ a)", "relative_intensity": 9, "raman_active": false, "kinetic_energy": "O 85%", "motion": "stretches Nb–O and Ta–O"}, {"frequency_cm-1": 457, "symmetry": "B3g", "relative_intensity": null, "raman_active": true, "kinetic_energy": "O 100%", "motion": "stretches Ta–O"}, {"frequency_cm-1": 481, "symmetry": "B1g", "relative_intensity": null, "raman_active": true, "kinetic_energy": "O 100%", "motion": "stretches Ta–O"}, {"frequency_cm-1": 491, "symmetry": "B2u (∥ b)", "relative_intensity": 19, "raman_active": false, "kinetic_energy": "O 70%, F 26%"}, {"frequency_cm-1": 497, "symmetry": "B3u (∥ a)", "relative_intensity": 41, "raman_active": false, "kinetic_energy": "O 86%", "motion": "stretches Ta–O"}, {"frequency_cm-1": 518, "symmetry": "B1u (∥ c)", "relative_intensity": 89, "raman_active": false, "kinetic_energy": "O 98%", "motion": "stretches Ta–O"}, {"frequency_cm-1": 551, "symmetry": "Ag", "relative_intensity": null, "raman_active": true, "kinetic_energy": "O 100%", "motion": "stretches Ta–O"}, {"frequency_cm-1": 692, "symmetry": "B1g", "relative_intensity": null, "raman_active": true, "kinetic_energy": "O 100%", "motion": "stretches Nb–O and Ta–O"}, {"frequency_cm-1": 738, "symmetry": "B2u (∥ b)", "relative_intensity": 6, "raman_active": false, "kinetic_energy": "O 93%", "motion": "stretches Ta–O"}, {"frequency_cm-1": 880, "symmetry": "Ag", "relative_intensity": null, "raman_active": true, "kinetic_energy": "O 100%", "motion": "stretches Nb–O and Ta–O"}]}}, "structure": {"cell": {"a": 6.445, "b": 10.713, "c": 3.842}, "sites": [["Ta", "4i", 0, 0.3019, 0], ["Nb", "2a", 0, 0, 0], ["O", "2d", 0, 0, 0.5], ["O", "4j", 0, 0.3147, 0.5], ["O", "8p", 0.1913, 0.1464, 0], ["F", "2b", 0.5, 0, 0]], "relaxed_in": "r²SCAN", "starting_structure": "a calculated one, made by putting other elements into a structure from the Materials Project or the Crystallography Open Database and relaxing it with the learned potential PET-OMat"}, "ground_state": {"method": "r²SCAN", "program": "dft", "energy_above_hull_meV_per_atom": 11, "magnetic_order": "none"}, "notes_on_the_results": {"notes": ["The mode at 194i cm⁻¹ would give the strongest line if its frequency were real. The second strongest line, at 518 cm⁻¹, is 89% as strong as the strongest, so a small error could make them change places. No line or strength counts as a value, since the structure is unstable.", "The Born charges, as means over directions and each element's atoms, are 7.50 for Ta, 8.63 for Nb, −3.14 for O and −1.68 for F. A line's dipole needn't follow from the mean Born charges, since their principal values run from 5.62 to 9.82 for Ta, from 5.54 to 11.08 for Nb, from −8.65 to −1.01 for O and from −3.26 to −0.87 for F.", "An imaginary frequency means that in r²SCAN the crystal would distort along that vibration. Moving the atoms along the vibration at 194i cm⁻¹ would lower the space group to Cmm2."]}, "run_times": {"this_property": ["r²SCAN DFPT Γ-point phonons, permittivity and Born charges with their ground state (11 atoms, 120 k-points, further k-points of its own for the field's response): 29 s on 16 vCPUs (AMD EPYC)."]}}